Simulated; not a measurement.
{"formula": "NiTeO4", "space_group": "P2/m", "property": "Bader charges", "method": {"name": "r²SCAN+U+rVV10 (U = 2.4 eV on Ni), with Bader's analysis of the density", "program": "our DFT code", "known_error": "In our tests on over 100 crystals, our DFT code's and VASP's mean charges of an element differed by 0.01 e in the median, and by about 0.3 e at most, in perchlorates, where our DFT code's match a calculation with all the electrons."}, "notes": ["A Bader charge is not an oxidation state: in a salt it's usually smaller, and in an alloy it also counts how the atoms share the space.", "Our own script averages the atoms' charges, and gives any maximum of the density on a bond between two like atoms of a non-metal or metalloid to those atoms.", "The values leave out spin–orbit coupling.", "The remaining notes are on the crystal's structure and ground state.", "In our tests on oxides of divalent Mn or Ni, the gap in r²SCAN with a U was mostly too narrow, by up to 1.8 eV.", "r²SCAN+U+rVV10 can choose the wrong magnetic order, or give one to a crystal that really has none."], "caution": "The crystal's structure or ground state is in some doubt; see the notes after the results.", "values": {"mean_charges_e": {"Ni": 1.35, "Te": 3.29, "O": -1.16}, "mean_basin_volumes_Å3": {"Ni": 9.2, "Te": 9.2, "O": 13.2}}, "structure": {"cell": {"a": 4.706, "b": 3.061, "c": 5.292, "beta": 110.82}, "sites": [["Ni", "1a", 0, 0, 0], ["Te", "1f", 0, 0.5, 0.5], ["O", "2m", 0.2397, 0, 0.7201], ["O", "2n", 0.2062, 0.5, 0.2553]], "relaxed_in": "r²SCAN+U+rVV10 (U = 2.4 eV on Ni)", "starting_structure": "a calculated one from the Alexandria database"}, "ground_state": {"method": "r²SCAN+U+rVV10", "program": "our DFT code", "energy_above_hull_meV_per_atom": 159, "magnetic_order": "antiferromagnetic"}, "notes_on_the_results": {"notes": ["The remaining notes are on the crystal's structure and ground state.", "The crystal lies 159 meV per atom above another structure of this formula, one from the Materials Project in space group P2_1/c."]}, "run_times": {"this_property": ["Our DFT code, r²SCAN+U+rVV10 single point with Bader charges (12 atoms, 252 k-points, spin-polarised): 22 s on 16 vCPUs (AMD EPYC)."]}}